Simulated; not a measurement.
{"formula": "BaTl3", "space_group": "Cmcm", "property": "orbital make-up of the electronic states", "method": {"name": "r²SCAN, with Löwdin's projections of the states", "program": "our DFT code", "known_error": "In our tests on 61 crystals, our DFT code and VASP agreed within 0.05 eV on a centre and 1 point on a share nine times in ten, but another choice of orbitals often changes a share by 10 to 60% of itself, and typically moves a centre by 0.1 eV, or by 0.3 for an early metal's d and 0.7 for a metal's p."}, "notes": ["Our DFT code projects the states on free atoms' orbitals, made orthogonal by Löwdin's method, and our own script averages over energy, so counts and shares are approximate.", "A shell's centre is the mean energy of the middle 80% of its filled states, over all its element's atoms, and its marks are the means around their 10% and 90% points. Its count includes its share of the bonds, so a formally empty shell has one too.", "Energies are from the Fermi level, and states are counted down to −17 eV. A shell may have gaps between its marks, so its centre is a mean and needn't be a level. Weight in a distant band can pull a mark far out, and the centre too.", "Densities of states are of both spins, and are converged to about 5%, except beside narrow peaks and in dips. Those at the Fermi level are averaged over about 0.1 eV, so beside a steep edge they take in its tail.", "The rest of the states lies in shells that aren't named, such as most elements' outer s, or in no orbital, as between the atoms. Most metals' empty p shells aren't projected on, so their neighbours' counts and shares take in part of that weight.", "The empty d shell of Ba is projected on for the shares, and not for the counts.", "The d shell of Ba is wide enough to take in part of the neighbours' states, so its weight at the Fermi level can be too high.", "These states are calculated without spin–orbit coupling, which would split Ba 5p and Tl 6p."], "structure": {"cell": {"a": 7.119, "b": 14.141, "c": 5.248}, "sites": [["Ba", "4c", 0, 0.1911, 0.25], ["Tl", "4c", 0, 0.6253, 0.25], ["Tl", "8g", 0.2371, 0.9329, 0.25]], "relaxed_in": "r²SCAN", "starting_structure": "a calculated one from the Materials Cloud three-dimensional crystals database, as copied in the data set Massive Atomic Diversity"}, "values": {"filled_shells": {"Ba 5p": {"electrons_per_atom": 5.9, "centre_eV": -14.29, "lower_mark_eV": -14.4, "upper_mark_eV": -13.9}, "Tl 6s": {"electrons_per_atom": 1.5, "centre_eV": -6.1, "lower_mark_eV": -8.7, "upper_mark_eV": -3.3}, "Tl 6p": {"electrons_per_atom": 2.0, "centre_eV": -2.41, "lower_mark_eV": -8.5, "upper_mark_eV": -0.4}}, "states_at_the_fermi_level_per_eV_per_atom": 0.55, "mean_states_per_eV_per_atom_in_ranges_from_the_fermi_level": {"−1.5 to 0 eV": 0.63, "−0.3 to 0 eV": 0.45, "0 to 0.3 eV": 0.52, "0 to 1.5 eV": 0.49}, "shares_at_the_fermi_level_percent": {"Tl 6p": 61, "Ba 5d": 27, "Tl 6s": 9, "the rest": 4}, "states_at_the_fermi_level_per_eV_per_atom_of_its_element": {"Ba 5d": 0.58, "Tl 6s": 0.062, "Tl 6p": 0.44}}, "ground_state": {"method": "r²SCAN", "program": "our DFT code", "energy_above_hull_meV_per_atom": 4, "magnetic_order": "none"}, "notes_on_the_results": {"notes": ["Within 1.5 eV of the Fermi level the density of states, per eV and atom and averaged over about 0.1 eV, is highest (0.89) at −0.85 eV. It stays above half of that from −1.68 to −0.33 eV, which reaches beyond those 1.5 eV. Within 1.5 eV of the Fermi level it is lowest (0.38) at +0.55 eV."]}, "run_times": {"this_property": ["Our DFT code, r²SCAN single point with density of states, 2 runs (8 atoms, 252 k-points, 1,573-point k-mesh for the density of states): 24 to 31 s each on 16 vCPUs (AMD EPYC).", "Of these, the runs added for the analysis of the shells (methods run: r²SCAN) used 6.4 vCPU-minutes.", "Of these, the runs added for the analysis of the Fermi level (methods run: r²SCAN) used 8.3 vCPU-minutes.", "A calculation may also rest on runs that weren't added for it."]}}